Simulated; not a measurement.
{"formula": "Zr3Co2Ir", "space_group": "Cmmm", "property": "magnetic ground state among collinear orders", "method": {"name": "r²SCAN", "program": "dft", "known_error": "On metals of V to Ni other than oxides and halides in our tests, it told rightly whether a magnet has a net moment or is an antiferromagnet in 82 of 96, made strong magnets' net moments 14% too large on average, and gave moments to 13 of 22 that have no magnetic order. Its competing phases and elements may have used any of our builds. Put on one zero, their energies agreed within 0.13 meV per atom in nine of ten, but about one magnetic run in fifty ended in another state."}, "notes": ["The moments are spins alone, and a site's is that within a sphere whose radius is about 0.4 of its atom's shortest bond.", "A label such as Zr1 counts that element's sites, in the structure's order.", "The values with spin–orbit coupling rest on a further run, with no atom moved and the spins started along c. All the others leave it out.", "The polarisation is averaged over about 0.1 eV.", "Moments that are too large can reverse the polarisation's sign, as they do in iron.", "In our tests r²SCAN made most magnetic metals' net moments too large, a few by over half. A weak moment can be several times too large, and even a large one may not be real."], "caution": "Some of these results are doubtful; see the notes after them.", "values": {"magnetic_order": "ferromagnetic", "kind_of_order_is_decided_in_this_method": true, "net_moment_μB_per_formula_unit": 2.76, "magnetisation_T": 0.31, "site_moments_μB": {"Zr1": -0.05, "Zr2": -0.09, "Co": 1.63, "Ir": 0.17}, "spin_polarisation_at_fermi_level_percent": 55, "with_spin_orbit": {"sizes_of_spin_moments_μB": {"Co": 1.63, "Ir": 0.23}, "net_spin_moment_μB_per_formula_unit": 2.8}, "without_it_on_the_same_k_points": {"sizes_of_spin_moments_μB": {"Co": 1.63, "Ir": 0.24}, "net_spin_moment_μB_per_formula_unit": 2.8}, "list_of_orders": [{"order": "parallel spins", "energy_meV_per_magnetic_atom": 0}, {"order": "spins opposed in none of the Co–Co pairs at 3.24 Å, none at 3.27 Å and 1/3 at 4.56 Å", "energy_meV_per_magnetic_atom": 24}, {"order": "spins opposed in none of the Co–Co pairs at 3.24 Å, half at 3.27 Å and none at 4.56 Å", "energy_meV_per_magnetic_atom": 28}, {"order": "spins opposed in all of the Co–Co pairs at 3.24 Å, none at 3.27 Å and none at 4.56 Å", "energy_meV_per_magnetic_atom": 46}]}, "structure": {"cell": {"a": 4.566, "b": 13.727, "c": 3.265}, "sites": [["Zr", "2a", 0, 0, 0], ["Zr", "4i", 0, 0.3302, 0], ["Co", "4j", 0, 0.1661, 0.5], ["Ir", "2c", 0.5, 0, 0.5]], "relaxed_in": "r²SCAN", "starting_structure": "a calculated one from the Alexandria database"}, "ground_state": {"method": "r²SCAN", "program": "dft", "energy_above_hull_meV_per_atom": 0}, "notes_on_the_results": {"notes": ["By their coarse meshes of k-points, the list's energies can be several meV off.", "This is the lowest state found from 14 collinear starts. The list's distances and energies, per Co, are from rougher runs with fewer k-points, on the structure relaxed from parallel spins. With the two compared states relaxed and with the full k-points, the best other state lies 22 meV per Co higher. The list leaves out further states, from +54 up."]}}